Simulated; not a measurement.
{"series": "Core levels after adsorption of HfCl4 on the metals, nitrides and oxides that meet in selective deposition", "what_changes": "the surface", "about": "These values are gathered from the members' own records, and the series may have further members that aren't given here. A pair of members is compared in the methods that have both. The methods disagree on it if two put it in opposite orders, each by more than any stated margin, and it's otherwise too close to tell if one is within that margin. Signs are counted likewise. A percentage is null where the mean size is within the margin. Agreement between methods doesn't show that they're right.", "quantities": [{"quantity": "Hf 4f7/2 binding energy from the Fermi level, in eV", "methods_and_checks": ["Plane-wave PAW DFT in VASP 6.6.1, as the difference of total energies with and without a core hole, corrected on a surface for the hole's periodic images. Each functional takes the same structure, which r²SCAN+rVV10 in our DFT code relaxed, mostly from a learned potential's proposal. Each element's binding energies are tied to one measured line, so the functionals' agreement on their size shows little, and it's their changes between members that test them. The runs have a frozen core, and on our test molecules r²SCAN's 2p shifts of Al, Si, P and S were on average 6 to 7% larger than all-electron PySCF's, by up to 0.6 eV, and some metals' were off by as large a share or more. A small shift whose initial- and final-state parts nearly cancel can be off by a larger one. A member with unlike atoms of an element gives the sort that its note names. Unless the quantity names an element, that atom can be of another element from one member to the next, as the one that binds comes first. Outside metals each face has its own zero, its vacuum level, so a change of binding energy between faces includes that of their potentials, and spectra wouldn't show it as it stands. Members can differ in their site and coverage, and their own records have the known errors."], "members": [{"member": "bare Cu(111)", "note": "4f7/2 of Hf in HfCl4, bonded to 4 Cl, and to 4 Cu of the surface; its sort is unchecked against measurements", "r²SCAN": 15.99, "RPBE": 15.84, "PBEsol": 15.75}, {"member": "bare Co(0001)", "note": "4f7/2 of Hf in HfCl4, bonded to 4 Cl, and to 3 Co of the surface; its own record has a doubt; its sort is unchecked against measurements", "r²SCAN": 15.63, "RPBE": 15.49, "PBEsol": 15.4}, {"member": "bare Ru(0001)", "note": "4f7/2 of Hf in HfCl4, bonded to 4 Cl, and to 2 Ru of the surface; its sort is unchecked against measurements", "r²SCAN": 15.57, "RPBE": 15.44, "PBEsol": 15.34}, {"member": "Ru(0001), with a quarter layer of O in hcp hollows (2×2)", "note": "4f7/2 of Hf in HfCl4, bonded to 4 Cl, and to O of the surface; its sort is unchecked against measurements", "r²SCAN": 16.25, "RPBE": 16.04, "PBEsol": 15.92}, {"member": "bare Mo(110)", "note": "4f7/2 of Hf in HfCl4, bonded to 4 Cl, and to 4 Mo of the surface; its sort is unchecked against measurements", "r²SCAN": 15.2, "RPBE": 15.13, "PBEsol": 15.07}, {"member": "Mo(110), with half a layer of O in threefold hollows (2×1)", "note": "4f7/2 of Hf in HfCl4, bonded to 4 Cl, and to 2 O of the surface; its sort is unchecked against measurements", "r²SCAN": 16.76, "RPBE": 16.51, "PBEsol": 16.36}, {"member": "bare W(110)", "note": "4f7/2 of Hf in HfCl4, bonded to 4 Cl, and to 4 W of the surface; its sort is unchecked against measurements", "r²SCAN": 15.18, "RPBE": 15.1, "PBEsol": 15.03}, {"member": "bare TiN(100)", "note": "4f7/2 of Hf in HfCl4, bonded to 4 Cl, and to N of the surface; its sort is unchecked against measurements", "r²SCAN": 16.02, "RPBE": 15.83, "PBEsol": 15.74}, {"member": "TiN(111), with a full layer of O in the places of the next N, and H on one O in three", "note": "4f7/2 of Hf in HfCl4, bonded to 4 Cl, and to O of the surface; its sort is unchecked against measurements", "r²SCAN": 16.91, "RPBE": 16.66, "PBEsol": 16.52}], "agreement": {"margin": 0.1, "all methods": {"on_each_member's_sign": {"agree": 9, "disagree": 0}, "on_each_pair's_order": {"agree": 33, "disagree": 0, "too_close_to_tell": 3}}, "RPBE against r²SCAN": {"on_each_member's_sign": {"agree": 9, "disagree": 0}, "on_each_pair's_order": {"agree": 33, "disagree": 0, "too_close_to_tell": 3}, "mean_difference": -0.163, "mean_absolute_difference_as_percent_of_the_mean_size": 1.0, "mean_absolute_difference_in_changes_between_members_as_percent_of_their_mean_size": 10.8}, "PBEsol against r²SCAN": {"on_each_member's_sign": {"agree": 9, "disagree": 0}, "on_each_pair's_order": {"agree": 33, "disagree": 0, "too_close_to_tell": 3}, "mean_difference": -0.264, "mean_absolute_difference_as_percent_of_the_mean_size": 1.7, "mean_absolute_difference_in_changes_between_members_as_percent_of_their_mean_size": 15.4}}}, {"quantity": "shift from free HfCl4's Hf bonded to 4 Cl, in eV", "methods_and_checks": ["Plane-wave PAW DFT in VASP 6.6.1, as the difference of total energies with and without a core hole, corrected on a surface for the hole's periodic images. Each functional takes the same structure, which r²SCAN+rVV10 in our DFT code relaxed, mostly from a learned potential's proposal. Each element's binding energies are tied to one measured line, so the functionals' agreement on their size shows little, and it's their changes between members that test them. The runs have a frozen core, and on our test molecules r²SCAN's 2p shifts of Al, Si, P and S were on average 6 to 7% larger than all-electron PySCF's, by up to 0.6 eV, and some metals' were off by as large a share or more. A small shift whose initial- and final-state parts nearly cancel can be off by a larger one. A member with unlike atoms of an element gives the sort that its note names. Unless the quantity names an element, that atom can be of another element from one member to the next, as the one that binds comes first. Outside metals each face has its own zero, its vacuum level, so a change of binding energy between faces includes that of their potentials, and spectra wouldn't show it as it stands. Members can differ in their site and coverage, and their own records have the known errors."], "members": [{"member": "bare Cu(111)", "note": "4f7/2 of Hf in HfCl4, bonded to 4 Cl, and to 4 Cu of the surface; counted from free HfCl4's Hf bonded to 4 Cl; its sort is unchecked against measurements", "r²SCAN": -3.43, "RPBE": -3.46, "PBEsol": -3.22}, {"member": "bare Co(0001)", "note": "4f7/2 of Hf in HfCl4, bonded to 4 Cl, and to 3 Co of the surface; counted from free HfCl4's Hf bonded to 4 Cl; its own record has a doubt; its sort is unchecked against measurements", "r²SCAN": -3.63, "RPBE": -3.64, "PBEsol": -3.38}, {"member": "bare Ru(0001)", "note": "4f7/2 of Hf in HfCl4, bonded to 4 Cl, and to 2 Ru of the surface; counted from free HfCl4's Hf bonded to 4 Cl; its sort is unchecked against measurements", "r²SCAN": -3.65, "RPBE": -3.61, "PBEsol": -3.37}, {"member": "Ru(0001), with a quarter layer of O in hcp hollows (2×2)", "note": "4f7/2 of Hf in HfCl4, bonded to 4 Cl, and to O of the surface; counted from free HfCl4's Hf bonded to 4 Cl; its sort is unchecked against measurements", "r²SCAN": -2.81, "RPBE": -2.85, "PBEsol": -2.67}, {"member": "bare Mo(110)", "note": "4f7/2 of Hf in HfCl4, bonded to 4 Cl, and to 4 Mo of the surface; counted from free HfCl4's Hf bonded to 4 Cl; its sort is unchecked against measurements", "r²SCAN": -4.44, "RPBE": -4.34, "PBEsol": -4.07}, {"member": "Mo(110), with half a layer of O in threefold hollows (2×1)", "note": "4f7/2 of Hf in HfCl4, bonded to 4 Cl, and to 2 O of the surface; counted from free HfCl4's Hf bonded to 4 Cl; its sort is unchecked against measurements", "r²SCAN": -2.42, "RPBE": -2.5, "PBEsol": -2.37}, {"member": "bare W(110)", "note": "4f7/2 of Hf in HfCl4, bonded to 4 Cl, and to 4 W of the surface; counted from free HfCl4's Hf bonded to 4 Cl; its sort is unchecked against measurements", "r²SCAN": -4.18, "RPBE": -4.13, "PBEsol": -3.94}, {"member": "bare TiN(100)", "note": "4f7/2 of Hf in HfCl4, bonded to 4 Cl, and to N of the surface; counted from free HfCl4's Hf bonded to 4 Cl; its sort is unchecked against measurements", "r²SCAN": -5.54, "RPBE": -5.46, "PBEsol": -5.24}, {"member": "TiN(111), with a full layer of O in the places of the next N, and H on one O in three", "note": "4f7/2 of Hf in HfCl4, bonded to 4 Cl, and to O of the surface; counted from free HfCl4's Hf bonded to 4 Cl; its sort is unchecked against measurements", "r²SCAN": -3.88, "RPBE": -3.91, "PBEsol": -3.81}, {"member": "Si(100)-(2×1), with one H on each dimer atom", "note": "4f7/2 of Hf in HfCl4, bonded to 4 Cl and H; counted from free HfCl4's Hf bonded to 4 Cl; its own record has a doubt; its sort is unchecked against measurements. Its energy was slow to settle, probably as electrons drifted into a level that the hole pulls down, so every functional's value may include some or all of that transfer.", "r²SCAN": -1.8, "HSE06": -1.79, "PBEsol": -1.85}, {"member": "β-Si₃N₄(0001) with 6.0 NH₂ and 6.0 NH per nm²", "note": "4f7/2 of Hf in HfCl4, bonded to 4 Cl, and to N of the surface; counted from free HfCl4's Hf bonded to 4 Cl; its sort is unchecked against measurements", "r²SCAN": -3.92, "HSE06": -3.93, "PBEsol": -3.91}, {"member": "hydroxylated α-Al₂O₃(0001), with 15.3 bridging OH per nm²", "note": "4f7/2 of Hf in HfCl4, bonded to 4 Cl, and to 3 O of the surface; counted from free HfCl4's Hf bonded to 4 Cl; its sort is unchecked against measurements", "r²SCAN": -2.92, "HSE06": -2.94, "PBEsol": -2.97}, {"member": "hydroxylated monoclinic HfO₂(-111), with 2.3 terminal OH and 2.3 bridging OH per nm²", "note": "4f7/2 of Hf in HfCl4, bonded to 4 Cl, and to 2 O of the surface; counted from free HfCl4's Hf bonded to 4 Cl; its own record has a doubt; its sort is unchecked against measurements", "r²SCAN": -2.26, "HSE06": -2.24, "PBEsol": -2.3}, {"member": "amorphous SiO₂ with 4.1 OH per nm²", "note": "4f7/2 of Hf in HfCl4, bonded to 4 Cl, and to 2 O of the surface; counted from free HfCl4's Hf bonded to 4 Cl; its sort is unchecked against measurements", "r²SCAN": -1.27, "HSE06": -1.27, "PBEsol": -1.35}, {"member": "α-cristobalite SiO₂(101) with 4.9 single silanols per nm²", "note": "4f7/2 of Hf in HfCl4, bonded to 4 Cl, and to 2 O of the surface; counted from free HfCl4's Hf bonded to 4 Cl; its sort is unchecked against measurements", "r²SCAN": -0.8, "HSE06": -0.78, "PBEsol": -0.88}, {"member": "amorphous SiO₂ with 4.1 Si–CH₃ per nm²", "note": "4f7/2 of Hf in HfCl4, bonded to 4 Cl, and to 2 O of the surface; counted from free HfCl4's Hf bonded to 4 Cl; its sort is unchecked against measurements", "r²SCAN": -2.06, "HSE06": -2.05, "PBEsol": -2.12}, {"member": "α-cristobalite SiO₂(101) with 2.4 OSiMe₃ and 2.4 OH per nm²", "note": "4f7/2 of Hf in HfCl4, bonded to 4 Cl, and to O of the surface; counted from free HfCl4's Hf bonded to 4 Cl; its sort is unchecked against measurements", "r²SCAN": -1.52, "HSE06": -1.51, "PBEsol": -1.61}], "agreement": {"margin": 0.1, "all methods": {"on_each_member's_sign": {"agree": 17, "disagree": 0}, "on_each_pair's_order": {"agree": 132, "disagree": 0, "too_close_to_tell": 4}}, "PBEsol against r²SCAN": {"on_each_member's_sign": {"agree": 17, "disagree": 0}, "on_each_pair's_order": {"agree": 132, "disagree": 0, "too_close_to_tell": 4}, "mean_difference": 0.0865, "mean_absolute_difference_as_percent_of_the_mean_size": 4.7, "mean_absolute_difference_in_changes_between_members_as_percent_of_their_mean_size": 12.3}, "RPBE against r²SCAN": {"on_each_member's_sign": {"agree": 9, "disagree": 0}, "on_each_pair's_order": {"agree": 35, "disagree": 0, "too_close_to_tell": 1}, "mean_difference": 0.00889, "mean_absolute_difference_as_percent_of_the_mean_size": 1.4, "mean_absolute_difference_in_changes_between_members_as_percent_of_their_mean_size": 6.9}, "HSE06 against r²SCAN": {"on_each_member's_sign": {"agree": 8, "disagree": 0}, "on_each_pair's_order": {"agree": 28, "disagree": 0}, "mean_difference": 0.005, "mean_absolute_difference_as_percent_of_the_mean_size": 0.6, "mean_absolute_difference_in_changes_between_members_as_percent_of_their_mean_size": 1.4}}}, {"quantity": "Cl 2p3/2 binding energy from the Fermi level, in eV", "methods_and_checks": ["Plane-wave PAW DFT in VASP 6.6.1, as the difference of total energies with and without a core hole, corrected on a surface for the hole's periodic images. Each functional takes the same structure, which r²SCAN+rVV10 in our DFT code relaxed, mostly from a learned potential's proposal. Each element's binding energies are tied to one measured line, so the functionals' agreement on their size shows little, and it's their changes between members that test them. The runs have a frozen core, and on our test molecules r²SCAN's 2p shifts of Al, Si, P and S were on average 6 to 7% larger than all-electron PySCF's, by up to 0.6 eV, and some metals' were off by as large a share or more. A small shift whose initial- and final-state parts nearly cancel can be off by a larger one. A member with unlike atoms of an element gives the sort that its note names. Unless the quantity names an element, that atom can be of another element from one member to the next, as the one that binds comes first. Outside metals each face has its own zero, its vacuum level, so a change of binding energy between faces includes that of their potentials, and spectra wouldn't show it as it stands. Members can differ in their site and coverage, and their own records have the known errors."], "members": [{"member": "bare Cu(111)", "note": "2p3/2 of Cl in HfCl4, bonded to Hf, and to Cu of the surface; its sort is unchecked against measurements", "r²SCAN": 198.51, "RPBE": 198.54, "PBEsol": 198.53}, {"member": "bare Co(0001)", "note": "2p3/2 of Cl in HfCl4, bonded to Hf, and to 2 Co of the surface; its sort is unchecked against measurements", "r²SCAN": 198.93, "RPBE": 198.92, "PBEsol": 198.92}, {"member": "bare Ru(0001)", "note": "2p3/2 of Cl in HfCl4, bonded to Hf, and to Ru of the surface; its sort is unchecked against measurements", "r²SCAN": 198.57, "RPBE": 198.6, "PBEsol": 198.61}, {"member": "Ru(0001), with a quarter layer of O in hcp hollows (2×2)", "note": "2p3/2 of Cl in HfCl4, bonded to Hf, and to Ru of the surface; its sort is unchecked against measurements", "r²SCAN": 198.58, "RPBE": 198.63, "PBEsol": 198.64}, {"member": "bare Mo(110)", "note": "2p3/2 of Cl in HfCl4, bonded to Hf, and to 2 Mo of the surface; its sort is unchecked against measurements", "r²SCAN": 199.56, "RPBE": 199.54, "PBEsol": 199.57}, {"member": "Mo(110), with half a layer of O in threefold hollows (2×1)", "note": "2p3/2 of Cl in HfCl4, bonded to Hf, and to 2 Mo of the surface; its sort is unchecked against measurements", "r²SCAN": 198.94, "RPBE": 198.94, "PBEsol": 198.96}, {"member": "bare W(110)", "note": "2p3/2 of Cl in HfCl4, bonded to Hf, and to W of the surface; its sort is unchecked against measurements", "r²SCAN": 198.69, "RPBE": 198.75, "PBEsol": 198.78}, {"member": "bare TiN(100)", "note": "2p3/2 of Cl in HfCl4, bonded to Hf, and to Ti of the surface; its sort is unchecked against measurements", "r²SCAN": 199.68, "RPBE": 199.61, "PBEsol": 199.58}, {"member": "TiN(111), with a full layer of O in the places of the next N, and H on one O in three", "note": "2p3/2 of Cl in HfCl4, bonded to Hf; its sort is unchecked against measurements", "r²SCAN": 198.7, "RPBE": 198.68, "PBEsol": 198.69}], "agreement": {"margin": 0.1, "all methods": {"on_each_member's_sign": {"agree": 9, "disagree": 0}, "on_each_pair's_order": {"agree": 28, "disagree": 0, "too_close_to_tell": 8}}, "RPBE against r²SCAN": {"on_each_member's_sign": {"agree": 9, "disagree": 0}, "on_each_pair's_order": {"agree": 28, "disagree": 0, "too_close_to_tell": 8}, "mean_difference": 0.00556, "mean_absolute_difference_as_percent_of_the_mean_size": 0.0, "mean_absolute_difference_in_changes_between_members_as_percent_of_their_mean_size": 10.1}, "PBEsol against r²SCAN": {"on_each_member's_sign": {"agree": 9, "disagree": 0}, "on_each_pair's_order": {"agree": 28, "disagree": 0, "too_close_to_tell": 8}, "mean_difference": 0.0133, "mean_absolute_difference_as_percent_of_the_mean_size": 0.0, "mean_absolute_difference_in_changes_between_members_as_percent_of_their_mean_size": 12.5}}}, {"quantity": "shift from free HfCl4's Cl bonded to Hf, in eV", "methods_and_checks": ["Plane-wave PAW DFT in VASP 6.6.1, as the difference of total energies with and without a core hole, corrected on a surface for the hole's periodic images. Each functional takes the same structure, which r²SCAN+rVV10 in our DFT code relaxed, mostly from a learned potential's proposal. Each element's binding energies are tied to one measured line, so the functionals' agreement on their size shows little, and it's their changes between members that test them. The runs have a frozen core, and on our test molecules r²SCAN's 2p shifts of Al, Si, P and S were on average 6 to 7% larger than all-electron PySCF's, by up to 0.6 eV, and some metals' were off by as large a share or more. A small shift whose initial- and final-state parts nearly cancel can be off by a larger one. A member with unlike atoms of an element gives the sort that its note names. Unless the quantity names an element, that atom can be of another element from one member to the next, as the one that binds comes first. Outside metals each face has its own zero, its vacuum level, so a change of binding energy between faces includes that of their potentials, and spectra wouldn't show it as it stands. Members can differ in their site and coverage, and their own records have the known errors."], "members": [{"member": "bare Cu(111)", "note": "2p3/2 of Cl in HfCl4, bonded to Hf, and to Cu of the surface; counted from free HfCl4's Cl bonded to Hf; its sort is unchecked against measurements", "r²SCAN": -2.77, "RPBE": -2.87, "PBEsol": -2.69}, {"member": "bare Co(0001)", "note": "2p3/2 of Cl in HfCl4, bonded to Hf, and to 2 Co of the surface; counted from free HfCl4's Cl bonded to Hf; its sort is unchecked against measurements", "r²SCAN": -2.18, "RPBE": -2.32, "PBEsol": -2.11}, {"member": "bare Ru(0001)", "note": "2p3/2 of Cl in HfCl4, bonded to Hf, and to Ru of the surface; counted from free HfCl4's Cl bonded to Hf; its sort is unchecked against measurements", "r²SCAN": -2.51, "RPBE": -2.56, "PBEsol": -2.35}, {"member": "Ru(0001), with a quarter layer of O in hcp hollows (2×2)", "note": "2p3/2 of Cl in HfCl4, bonded to Hf, and to Ru of the surface; counted from free HfCl4's Cl bonded to Hf; its sort is unchecked against measurements", "r²SCAN": -2.33, "RPBE": -2.38, "PBEsol": -2.19}, {"member": "bare Mo(110)", "note": "2p3/2 of Cl in HfCl4, bonded to Hf, and to 2 Mo of the surface; counted from free HfCl4's Cl bonded to Hf; its sort is unchecked against measurements", "r²SCAN": -1.94, "RPBE": -2.04, "PBEsol": -1.83}, {"member": "Mo(110), with half a layer of O in threefold hollows (2×1)", "note": "2p3/2 of Cl in HfCl4, bonded to Hf, and to 2 Mo of the surface; counted from free HfCl4's Cl bonded to Hf; its sort is unchecked against measurements", "r²SCAN": -2.09, "RPBE": -2.18, "PBEsol": -2.02}, {"member": "bare W(110)", "note": "2p3/2 of Cl in HfCl4, bonded to Hf, and to W of the surface; counted from free HfCl4's Cl bonded to Hf; its sort is unchecked against measurements", "r²SCAN": -2.52, "RPBE": -2.59, "PBEsol": -2.45}, {"member": "bare TiN(100)", "note": "2p3/2 of Cl in HfCl4, bonded to Hf, and to Ti of the surface; counted from free HfCl4's Cl bonded to Hf; its sort is unchecked against measurements", "r²SCAN": -3.74, "RPBE": -3.79, "PBEsol": -3.65}, {"member": "TiN(111), with a full layer of O in the places of the next N, and H on one O in three", "note": "2p3/2 of Cl in HfCl4, bonded to Hf; counted from free HfCl4's Cl bonded to Hf; its sort is unchecked against measurements", "r²SCAN": -3.95, "RPBE": -3.99, "PBEsol": -3.89}, {"member": "Si(100)-(2×1), with one H on each dimer atom", "note": "2p3/2 of Cl in HfCl4, bonded to Hf; counted from free HfCl4's Cl bonded to Hf; its sort is unchecked against measurements", "r²SCAN": -1.76, "HSE06": -1.76, "PBEsol": -1.79}, {"member": "β-Si₃N₄(0001) with 6.0 NH₂ and 6.0 NH per nm²", "note": "2p3/2 of Cl in HfCl4, bonded to Hf; counted from free HfCl4's Cl bonded to Hf; its sort is unchecked against measurements", "r²SCAN": -3.97, "HSE06": -4.0, "PBEsol": -3.93}, {"member": "hydroxylated α-Al₂O₃(0001), with 15.3 bridging OH per nm²", "note": "2p3/2 of Cl in HfCl4, bonded to Hf; counted from free HfCl4's Cl bonded to Hf; its sort is unchecked against measurements", "r²SCAN": -4.01, "HSE06": -4.06, "PBEsol": -3.94}, {"member": "hydroxylated monoclinic HfO₂(-111), with 2.3 terminal OH and 2.3 bridging OH per nm²", "note": "2p3/2 of Cl in HfCl4, bonded to Hf, and to Hf of the surface; counted from free HfCl4's Cl bonded to Hf; its own record has a doubt; its sort is unchecked against measurements", "r²SCAN": -2.39, "HSE06": -2.39, "PBEsol": -2.39}, {"member": "amorphous SiO₂ with 4.1 OH per nm²", "note": "2p3/2 of Cl in HfCl4, bonded to Hf; counted from free HfCl4's Cl bonded to Hf; its sort is unchecked against measurements", "r²SCAN": -1.96, "HSE06": -1.98, "PBEsol": -1.97}, {"member": "α-cristobalite SiO₂(101) with 4.9 single silanols per nm²", "note": "2p3/2 of Cl in HfCl4, bonded to Hf; the mean of 2 at -1.71 and 2 at -1.29 in r²SCAN; counted from free HfCl4's Cl bonded to Hf; its sort is unchecked against measurements", "r²SCAN": -1.5, "HSE06": -1.52, "PBEsol": -1.51}, {"member": "amorphous SiO₂ with 4.1 Si–CH₃ per nm²", "note": "2p3/2 of Cl in HfCl4, bonded to Hf; the mean of 2 at -2.94 and 2 at -2.46 in r²SCAN; counted from free HfCl4's Cl bonded to Hf; its sort is unchecked against measurements", "r²SCAN": -2.7, "HSE06": -2.72, "PBEsol": -2.7}, {"member": "α-cristobalite SiO₂(101) with 2.4 OSiMe₃ and 2.4 OH per nm²", "note": "2p3/2 of Cl in HfCl4, bonded to Hf; counted from free HfCl4's Cl bonded to Hf; its sort is unchecked against measurements", "r²SCAN": -2.02, "HSE06": -2.04, "PBEsol": -2.05}], "agreement": {"margin": 0.1, "all methods": {"on_each_member's_sign": {"agree": 17, "disagree": 0}, "on_each_pair's_order": {"agree": 119, "disagree": 0, "too_close_to_tell": 17}}, "PBEsol against r²SCAN": {"on_each_member's_sign": {"agree": 17, "disagree": 0}, "on_each_pair's_order": {"agree": 119, "disagree": 0, "too_close_to_tell": 17}, "mean_difference": 0.0518, "mean_absolute_difference_as_percent_of_the_mean_size": 2.3, "mean_absolute_difference_in_changes_between_members_as_percent_of_their_mean_size": 7.3}, "RPBE against r²SCAN": {"on_each_member's_sign": {"agree": 9, "disagree": 0}, "on_each_pair's_order": {"agree": 33, "disagree": 0, "too_close_to_tell": 3}, "mean_difference": -0.0767, "mean_absolute_difference_as_percent_of_the_mean_size": 2.9, "mean_absolute_difference_in_changes_between_members_as_percent_of_their_mean_size": 4.8}, "HSE06 against r²SCAN": {"on_each_member's_sign": {"agree": 8, "disagree": 0}, "on_each_pair's_order": {"agree": 26, "disagree": 0, "too_close_to_tell": 2}, "mean_difference": -0.02, "mean_absolute_difference_as_percent_of_the_mean_size": 0.8, "mean_absolute_difference_in_changes_between_members_as_percent_of_their_mean_size": 1.6}}}, {"quantity": "shift from the substrate's own line, of a surface atom that the species has changed, in eV", "methods_and_checks": ["Plane-wave PAW DFT in VASP 6.6.1, as the difference of total energies with and without a core hole, corrected on a surface for the hole's periodic images. Each functional takes the same structure, which r²SCAN+rVV10 in our DFT code relaxed, mostly from a learned potential's proposal. Each element's binding energies are tied to one measured line, so the functionals' agreement on their size shows little, and it's their changes between members that test them. The runs have a frozen core, and on our test molecules r²SCAN's 2p shifts of Al, Si, P and S were on average 6 to 7% larger than all-electron PySCF's, by up to 0.6 eV, and some metals' were off by as large a share or more. A small shift whose initial- and final-state parts nearly cancel can be off by a larger one. A member with unlike atoms of an element gives the sort that its note names. Unless the quantity names an element, that atom can be of another element from one member to the next, as the one that binds comes first. Outside metals each face has its own zero, its vacuum level, so a change of binding energy between faces includes that of their potentials, and spectra wouldn't show it as it stands. Members can differ in their site and coverage, and their own records have the known errors."], "members": [{"member": "bare Cu(111)", "note": "2p3/2 of surface Cu bonded to 9 Cu, and to Cl and Hf of the species; its sort is unchecked against measurements", "r²SCAN": -0.18, "RPBE": -0.19, "PBEsol": -0.18}, {"member": "bare Co(0001)", "note": "2p3/2 of surface Co bonded to 9 Co, and to Hf of the species; its own record has a doubt; its sort is unchecked against measurements", "r²SCAN": 0.09, "RPBE": 0.07, "PBEsol": 0.05}, {"member": "bare Ru(0001)", "note": "3d5/2 of surface Ru bonded to 9 Ru, and to Cl and Hf of the species; its sort is unchecked against measurements", "r²SCAN": -0.25, "RPBE": -0.23, "PBEsol": -0.21}, {"member": "Ru(0001), with a quarter layer of O in hcp hollows (2×2)", "note": "3d5/2 of surface Ru bonded to 9 Ru, and to Cl of the species; its sort is unchecked against measurements", "r²SCAN": -0.31, "RPBE": -0.28, "PBEsol": -0.25}, {"member": "bare Mo(110)", "note": "3d5/2 of surface Mo bonded to 10 Mo, and to Cl and Hf of the species; its sort is unchecked against measurements", "r²SCAN": -0.13, "RPBE": -0.14, "PBEsol": -0.13}, {"member": "Mo(110), with half a layer of O in threefold hollows (2×1)", "note": "3d5/2 of surface Mo bonded to O and 10 Mo, and to Cl of the species; its sort is unchecked against measurements", "r²SCAN": 0.1, "RPBE": 0.07, "PBEsol": 0.08}, {"member": "bare W(110)", "note": "4f7/2 of surface W bonded to 10 W, and to Cl and Hf of the species; its sort is unchecked against measurements", "r²SCAN": -0.07, "RPBE": -0.07, "PBEsol": -0.06}, {"member": "bare TiN(100)", "note": "2p3/2 of surface Ti bonded to 5 N, and to Cl of the species; its sort is unchecked against measurements", "r²SCAN": 0.04, "RPBE": 0.02, "PBEsol": 0.03}, {"member": "β-Si₃N₄(0001) with 6.0 NH₂ and 6.0 NH per nm²", "note": "1s of surface N bonded to H and Si, and to Hf of the species; its sort is unchecked against measurements", "r²SCAN": 0.15, "HSE06": 0.16, "PBEsol": 0.13}, {"member": "hydroxylated α-Al₂O₃(0001), with 15.3 bridging OH per nm²", "note": "1s of surface O bonded to H and 2 Al, and to Hf of the species; its sort is unchecked against measurements", "r²SCAN": 1.91, "HSE06": 1.95, "PBEsol": 1.78}, {"member": "hydroxylated monoclinic HfO₂(-111), with 2.3 terminal OH and 2.3 bridging OH per nm²", "note": "4f7/2 of surface Hf bonded to 6 O, and to Cl of the species; its own record has a doubt; its sort is unchecked against measurements", "r²SCAN": 0.18, "HSE06": 0.2, "PBEsol": 0.16}, {"member": "amorphous SiO₂ with 4.1 OH per nm²", "note": "1s of surface O bonded to H and Si, and to Hf of the species; its sort is unchecked against measurements", "r²SCAN": 0.9, "HSE06": 0.95, "PBEsol": 0.81}, {"member": "α-cristobalite SiO₂(101) with 4.9 single silanols per nm²", "note": "1s of surface O bonded to H and Si, and to Hf of the species; its sort is unchecked against measurements", "r²SCAN": 2.0, "HSE06": 2.02, "PBEsol": 1.91}, {"member": "amorphous SiO₂ with 4.1 Si–CH₃ per nm²", "note": "1s of surface O bonded to 2 Si, and to Hf of the species; its sort is unchecked against measurements", "r²SCAN": 0.49, "HSE06": 0.54, "PBEsol": 0.48}, {"member": "α-cristobalite SiO₂(101) with 2.4 OSiMe₃ and 2.4 OH per nm²", "note": "1s of surface O bonded to H and Si, and to Hf of the species; its sort is unchecked against measurements", "r²SCAN": 1.64, "HSE06": 1.67, "PBEsol": 1.52}], "agreement": {"margin": 0.1, "all methods": {"on_each_member's_sign": {"agree": 11, "disagree": 0, "too_close_to_tell": 4}, "on_each_pair's_order": {"agree": 88, "disagree": 0, "too_close_to_tell": 17}}, "PBEsol against r²SCAN": {"on_each_member's_sign": {"agree": 11, "disagree": 0, "too_close_to_tell": 4}, "on_each_pair's_order": {"agree": 88, "disagree": 0, "too_close_to_tell": 17}, "mean_difference": -0.0293, "mean_absolute_difference_as_percent_of_the_mean_size": 7.8, "mean_absolute_difference_in_changes_between_members_as_percent_of_their_mean_size": 7.4}, "RPBE against r²SCAN": {"on_each_member's_sign": {"agree": 4, "disagree": 0, "too_close_to_tell": 4}, "on_each_pair's_order": {"agree": 18, "disagree": 0, "too_close_to_tell": 10}, "mean_difference": -0.005, "mean_absolute_difference_as_percent_of_the_mean_size": 12.0, "mean_absolute_difference_in_changes_between_members_as_percent_of_their_mean_size": 12.9}, "HSE06 against r²SCAN": {"on_each_member's_sign": {"agree": 7, "disagree": 0}, "on_each_pair's_order": {"agree": 19, "disagree": 0, "too_close_to_tell": 2}, "mean_difference": 0.0314, "mean_absolute_difference_as_percent_of_the_mean_size": 3.0, "mean_absolute_difference_in_changes_between_members_as_percent_of_their_mean_size": 2.0}}}, {"quantity": "Hf 4f7/2 binding energy from the clean face's vacuum level, in eV", "methods_and_checks": ["Plane-wave PAW DFT in VASP 6.6.1, as the difference of total energies with and without a core hole, corrected on a surface for the hole's periodic images. Each functional takes the same structure, which r²SCAN+rVV10 in our DFT code relaxed, mostly from a learned potential's proposal. Each element's binding energies are tied to one measured line, so the functionals' agreement on their size shows little, and it's their changes between members that test them. The runs have a frozen core, and on our test molecules r²SCAN's 2p shifts of Al, Si, P and S were on average 6 to 7% larger than all-electron PySCF's, by up to 0.6 eV, and some metals' were off by as large a share or more. A small shift whose initial- and final-state parts nearly cancel can be off by a larger one. A member with unlike atoms of an element gives the sort that its note names. Unless the quantity names an element, that atom can be of another element from one member to the next, as the one that binds comes first. Outside metals each face has its own zero, its vacuum level, so a change of binding energy between faces includes that of their potentials, and spectra wouldn't show it as it stands. Members can differ in their site and coverage, and their own records have the known errors."], "members": [{"member": "Si(100)-(2×1), with one H on each dimer atom", "note": "4f7/2 of Hf in HfCl4, bonded to 4 Cl and H; its own record has a doubt; its sort is unchecked against measurements. Its energy was slow to settle, probably as electrons drifted into a level that the hole pulls down, so every functional's value may include some or all of that transfer.", "r²SCAN": 22.47, "HSE06": 22.47, "PBEsol": 22.04}, {"member": "β-Si₃N₄(0001) with 6.0 NH₂ and 6.0 NH per nm²", "note": "4f7/2 of Hf in HfCl4, bonded to 4 Cl, and to N of the surface; its sort is unchecked against measurements", "r²SCAN": 20.35, "HSE06": 20.33, "PBEsol": 19.98}, {"member": "hydroxylated α-Al₂O₃(0001), with 15.3 bridging OH per nm²", "note": "4f7/2 of Hf in HfCl4, bonded to 4 Cl, and to 3 O of the surface; its sort is unchecked against measurements", "r²SCAN": 21.34, "HSE06": 21.33, "PBEsol": 20.92}, {"member": "hydroxylated monoclinic HfO₂(-111), with 2.3 terminal OH and 2.3 bridging OH per nm²", "note": "4f7/2 of Hf in HfCl4, bonded to 4 Cl, and to 2 O of the surface; its own record has a doubt; its sort is unchecked against measurements", "r²SCAN": 22.01, "HSE06": 22.03, "PBEsol": 21.59}, {"member": "amorphous SiO₂ with 4.1 OH per nm²", "note": "4f7/2 of Hf in HfCl4, bonded to 4 Cl, and to 2 O of the surface; its sort is unchecked against measurements", "r²SCAN": 22.99, "HSE06": 23.0, "PBEsol": 22.53}, {"member": "α-cristobalite SiO₂(101) with 4.9 single silanols per nm²", "note": "4f7/2 of Hf in HfCl4, bonded to 4 Cl, and to 2 O of the surface; its sort is unchecked against measurements", "r²SCAN": 23.47, "HSE06": 23.49, "PBEsol": 23.01}, {"member": "amorphous SiO₂ with 4.1 Si–CH₃ per nm²", "note": "4f7/2 of Hf in HfCl4, bonded to 4 Cl, and to 2 O of the surface; its sort is unchecked against measurements", "r²SCAN": 22.21, "HSE06": 22.22, "PBEsol": 21.77}, {"member": "α-cristobalite SiO₂(101) with 2.4 OSiMe₃ and 2.4 OH per nm²", "note": "4f7/2 of Hf in HfCl4, bonded to 4 Cl, and to O of the surface; its sort is unchecked against measurements", "r²SCAN": 22.75, "HSE06": 22.76, "PBEsol": 22.28}], "agreement": {"margin": 0.1, "all methods": {"on_each_member's_sign": {"agree": 8, "disagree": 0}, "on_each_pair's_order": {"agree": 28, "disagree": 0}}, "HSE06 against r²SCAN": {"on_each_member's_sign": {"agree": 8, "disagree": 0}, "on_each_pair's_order": {"agree": 28, "disagree": 0}, "mean_difference": 0.005, "mean_absolute_difference_as_percent_of_the_mean_size": 0.1, "mean_absolute_difference_in_changes_between_members_as_percent_of_their_mean_size": 1.4}, "PBEsol against r²SCAN": {"on_each_member's_sign": {"agree": 8, "disagree": 0}, "on_each_pair's_order": {"agree": 28, "disagree": 0}, "mean_difference": -0.434, "mean_absolute_difference_as_percent_of_the_mean_size": 2.0, "mean_absolute_difference_in_changes_between_members_as_percent_of_their_mean_size": 3.2}}}, {"quantity": "Cl 2p3/2 binding energy from the clean face's vacuum level, in eV", "methods_and_checks": ["Plane-wave PAW DFT in VASP 6.6.1, as the difference of total energies with and without a core hole, corrected on a surface for the hole's periodic images. Each functional takes the same structure, which r²SCAN+rVV10 in our DFT code relaxed, mostly from a learned potential's proposal. Each element's binding energies are tied to one measured line, so the functionals' agreement on their size shows little, and it's their changes between members that test them. The runs have a frozen core, and on our test molecules r²SCAN's 2p shifts of Al, Si, P and S were on average 6 to 7% larger than all-electron PySCF's, by up to 0.6 eV, and some metals' were off by as large a share or more. A small shift whose initial- and final-state parts nearly cancel can be off by a larger one. A member with unlike atoms of an element gives the sort that its note names. Unless the quantity names an element, that atom can be of another element from one member to the next, as the one that binds comes first. Outside metals each face has its own zero, its vacuum level, so a change of binding energy between faces includes that of their potentials, and spectra wouldn't show it as it stands. Members can differ in their site and coverage, and their own records have the known errors."], "members": [{"member": "Si(100)-(2×1), with one H on each dimer atom", "note": "2p3/2 of Cl in HfCl4, bonded to Hf; its sort is unchecked against measurements", "r²SCAN": 204.37, "HSE06": 204.39, "PBEsol": 204.34}, {"member": "β-Si₃N₄(0001) with 6.0 NH₂ and 6.0 NH per nm²", "note": "2p3/2 of Cl in HfCl4, bonded to Hf; its sort is unchecked against measurements", "r²SCAN": 202.16, "HSE06": 202.15, "PBEsol": 202.2}, {"member": "hydroxylated α-Al₂O₃(0001), with 15.3 bridging OH per nm²", "note": "2p3/2 of Cl in HfCl4, bonded to Hf; its sort is unchecked against measurements", "r²SCAN": 202.12, "HSE06": 202.09, "PBEsol": 202.2}, {"member": "hydroxylated monoclinic HfO₂(-111), with 2.3 terminal OH and 2.3 bridging OH per nm²", "note": "2p3/2 of Cl in HfCl4, bonded to Hf, and to Hf of the surface; its own record has a doubt; its sort is unchecked against measurements", "r²SCAN": 203.74, "HSE06": 203.76, "PBEsol": 203.75}, {"member": "amorphous SiO₂ with 4.1 OH per nm²", "note": "2p3/2 of Cl in HfCl4, bonded to Hf; its sort is unchecked against measurements", "r²SCAN": 204.17, "HSE06": 204.17, "PBEsol": 204.16}, {"member": "α-cristobalite SiO₂(101) with 4.9 single silanols per nm²", "note": "2p3/2 of Cl in HfCl4, bonded to Hf; the mean of 2 at 204.42 and 2 at 204.84 in r²SCAN; its sort is unchecked against measurements", "r²SCAN": 204.63, "HSE06": 204.63, "PBEsol": 204.63}, {"member": "amorphous SiO₂ with 4.1 Si–CH₃ per nm²", "note": "2p3/2 of Cl in HfCl4, bonded to Hf; the mean of 2 at 203.19 and 2 at 203.67 in r²SCAN; its sort is unchecked against measurements", "r²SCAN": 203.43, "HSE06": 203.43, "PBEsol": 203.44}, {"member": "α-cristobalite SiO₂(101) with 2.4 OSiMe₃ and 2.4 OH per nm²", "note": "2p3/2 of Cl in HfCl4, bonded to Hf; its sort is unchecked against measurements", "r²SCAN": 204.11, "HSE06": 204.11, "PBEsol": 204.09}], "agreement": {"margin": 0.1, "all methods": {"on_each_member's_sign": {"agree": 8, "disagree": 0}, "on_each_pair's_order": {"agree": 26, "disagree": 0, "too_close_to_tell": 2}}, "HSE06 against r²SCAN": {"on_each_member's_sign": {"agree": 8, "disagree": 0}, "on_each_pair's_order": {"agree": 26, "disagree": 0, "too_close_to_tell": 2}, "mean_difference": 0.0, "mean_absolute_difference_as_percent_of_the_mean_size": 0.0, "mean_absolute_difference_in_changes_between_members_as_percent_of_their_mean_size": 1.6}, "PBEsol against r²SCAN": {"on_each_member's_sign": {"agree": 8, "disagree": 0}, "on_each_pair's_order": {"agree": 26, "disagree": 0, "too_close_to_tell": 2}, "mean_difference": 0.01, "mean_absolute_difference_as_percent_of_the_mean_size": 0.0, "mean_absolute_difference_in_changes_between_members_as_percent_of_their_mean_size": 3.7}}}]}